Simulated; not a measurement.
{"formula": "La7Fe2Bi3", "space_group": "Cmmm", "property": "relaxed structure and formation energy", "method": {"name": "r²SCAN+rVV10", "program": "our DFT code", "known_error": "On compounds with a large volume per atom in our tests, it missed measured formation enthalpies by 0.06 eV per atom and volumes by 1.7% on average. Its competing phases and elements may have used any of our builds. Put on one zero, their energies agreed within 0.13 meV per atom in nine of ten, but about one magnetic run in fifty ended in another state."}, "notes": ["A learned potential took the relaxation's first steps, and DFT finished it. No distortion of lower symmetry was looked for, except any that an order of spins or orbitals brings, so the crystal may be unstable against one.", "The values with spin–orbit coupling rest on a further run, with no atom moved and the spins started along c. All the others leave it out. In our tests on six compounds, our DFT code and VASP differed by 0.01 eV per atom on average in the coupling's effect on the formation energy.", "The hull is built from a list of measured and predicted phases of these elements, in the same method. Most of those were relaxed by a learned potential and then loosely by DFT, which in a few left the potential's cell as it was.", "In our tests the cohesive energies of 22 transition metals missed by 0.4 eV per atom on average, and a compound carries its elements' errors in proportion.", "Without spin–orbit coupling, which lowers free atoms of Tl, Pb, Bi and Po, the cohesive energy is too high.", "The states at the Fermi level are averaged over about 0.1 eV.", "A label such as La1 counts that element's sites, in the structure's order.", "The formation energy is relative to double hcp La, ferromagnetic bcc Fe and rhombohedral Bi.", "Our list of phases has no other structure of this formula, so none was compared.", "r²SCAN puts the magnetic metals Cr, Fe and Co too low in energy beside many of their compounds, so one that has been made can seem unstable, most of all where that element is among its competing phases. In our tests, the formation energies of CoSb, Co₂P, Zr₂Co, HfCo₂, FeGe, FeSi and Cr₃Si lay about 0.1 to 0.2 eV per atom above measured ones, but those of Pt's alloys with Cr or Fe (CrPt₃, FePt, FePt₃ and Fe₃Pt) lay about as far below."], "caution": "Some of these results are doubtful; see the notes after them.", "structure": {"cell": {"a": 5.223, "b": 27.211, "c": 4.949}, "sites": [["La", "2a", 0, 0, 0], ["La", "4i", 0, 0.2046, 0], ["La", "4i", 0, 0.4025, 0], ["La", "4j", 0, 0.0991, 0.5], ["Fe", "4i", 0, 0.0923, 0], ["Bi", "2c", 0.5, 0, 0.5], ["Bi", "4j", 0, 0.3103, 0.5]], "relaxed_in": "r²SCAN+rVV10", "before_relaxation": {"source": "a calculated one from the Alexandria database", "space_group": "Cmmm", "cell": {"a": 5.307, "b": 27.374, "c": 4.987}, "sites": [["La", "2a", 0, 0, 0], ["La", "4i", 0, 0.2039, 0], ["La", "4i", 0, 0.4028, 0], ["La", "4j", 0, 0.1012, 0.5], ["Fe", "4i", 0, 0.0939, 0], ["Bi", "2c", 0.5, 0, 0.5], ["Bi", "4j", 0, 0.3092, 0.5]]}}, "values": {"formation_energy_eV_per_atom": -0.541, "energy_above_hull_meV_per_atom": 157, "cohesive_energy_eV_per_atom": 4.47, "band_gap_eV": 0.0, "states_at_fermi_level_per_eV_per_atom": 0.5, "unenhanced_sommerfeld_coefficient_mJ_per_K2_per_mol_of_atoms": 1.17, "density_g_per_cm3": 8.08, "volume_Å3_per_atom": 29.31, "magnetic_order": "antiferromagnetic", "kind_of_order_is_decided_in_this_method": false, "net_moment_μB_per_formula_unit": 0.0, "formation_energy_with_spin_orbit_eV_per_atom": -0.523, "band_gap_with_spin_orbit_eV": 0.0, "states_at_fermi_level_with_spin_orbit_per_eV_per_atom": 0.5, "dimensions_of_bonding": 3, "is_polar": false, "nearest_neighbours_Å": {"La–Fe": 2.48, "La–Bi": 3.52}, "neighbours": {"La1, La3 and La4": "2 Fe at 2.48 to 2.62 Å (171 to 180° apart), 4 Bi at 3.52 to 3.75 Å and 8 La at 3.60 to 3.91 Å", "La2": "1 Fe at 3.05 Å, 6 La (2 at 3.60, 2 at 3.79 and 2 at 3.91 Å) and 6 Bi (4 at 3.62 and 2 at 3.79 Å)", "Fe": "6 La (5 at 2.48 to 2.62 and 1 at 3.05 Å) [octahedron, uneven bonds, angles 86 to 94°]", "Bi1": "12 La (4 at 3.60, 4 at 3.63 and 4 at 3.75 Å) [cuboctahedron]", "Bi2": "10 La at 3.52 to 3.79 Å"}, "lowest_mixture_of_other_formulas": [{"formula": "La2Bi", "space_group": "I4/mmm", "share_of_atoms": 0.75, "formation_energy_eV_per_atom": -0.93, "structure_is_from": "the Materials Project"}, {"formula": "Fe", "share_of_atoms": 0.167}, {"formula": "La", "share_of_atoms": 0.083}], "energy_above_that_mixture_meV_per_atom": 157}, "notes_on_the_results": {"notes": ["The magnetic order is undecided, since the lowest states are too close to rank with confidence. DFT often gives a metal weak moments that the real one lacks, so this one's may not be real."]}, "run_times": {"relaxation_and_ground_state": ["The learned potential PET-OMat, first guess at the structure, which DFT may not use (12 atoms): 10 s on 4 vCPUs (Intel Xeon).", "Our DFT code, r²SCAN+rVV10 single point, 2 runs (12 atoms): 19 s (128 k-points, light settings) and 28 s (30 k-points, spin-polarised) on 4 vCPUs (AMD EPYC).", "Our DFT code, r²SCAN+rVV10 single point, 22 runs (spin-polarised): from 13 s (12 atoms, 120 k-points, light settings) to 90 s (24 atoms, 64 k-points, light settings) on 16 vCPUs, summing to 16 min.", "Our DFT code, r²SCAN+rVV10 relaxation (12 atoms, 100 k-points, spin-polarised, 7 steps): 49 s on 16 vCPUs (Intel Xeon).", "Our DFT code, r²SCAN+rVV10 single point with band energies (24 atoms, 120 k-points, bands at 66 k-points, spin-polarised): 88 s on 16 vCPUs (AMD EPYC).", "Our DFT code, r²SCAN+rVV10 single point with density of states (24 atoms, 36 k-points, 288-point k-mesh for the density of states, spin-polarised): 60 s on 16 vCPUs (AMD EPYC).", "Our DFT code, r²SCAN+rVV10+SOC single point with density of states (24 atoms, 36 k-points, 288-point k-mesh for the density of states): 6.3 min on 16 vCPUs (Intel Xeon).", "Together these used 7.0 vCPU-hours."]}}